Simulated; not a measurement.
{"material": "amorphous Ge₄₀Te₃₇Se₂₃", "nominal_atomic_percent": {"Ge": 40.0, "Se": 23.0, "Te": 37.0}, "how_its_cells_were_made": "A learned potential (a NEP) cooled 6 melts of about 100 atoms (starting temperature 1200 K) at 0.7 K/ps, under 0.3 GPa, and another, PET-MAD, annealed them. VASP, in r²SCAN+rVV10 without spin, then relaxed each glass's atoms and volume at 0 K. The melts were cooled under a load, which was chosen to bring six trial glasses near their measured densities. So fast a quench leaves more disorder than a real glass has, and the composition may really crystallise or unmix.", "cells": 6, "density": {"method": "The volume that VASP's r²SCAN+rVV10 gave after the learned potential's quench.", "known_error": "It was about 4% under the measured density in 32 chalcogenide glasses and films.", "g_per_cm3": 5.08}, "thermal_conductivity": {"method": "Calculated by the harmonic theory of Allen and Feldman, in r²SCAN+rVV10 without spin, by our plane-wave PAW DFT code. That relaxed each cell's atoms again at its volume, to 0.003 eV/Å, and found its force constants by perturbation theory, at 300 eV and Γ. They were interpolated to 4×4×4 wavevectors, with the long-ranged forces of the Born charges. Those forces are left out in cells 1, 3 and 6, and the levels there are smeared by 0.05 eV. A mode's diffusivity sums its couplings to the others by the heat flux, and we gave that sum's delta function a Gaussian's standard deviation of 0.33 to 0.34 meV, which is four spacings of the lower half of the modes. The modes have Bose–Einstein statistics, and the structure is frozen at every temperature. Anharmonicity, the long free paths of sound waves, any electrons' heat and a film's interfaces are left out.", "known_error": "It usually reads low, and it failed its check on changes. For about 35 chalcogenide glasses and films at room temperature, it gave a median of about 0.75 of the measured value, and 0.6 to 1.15 for eight in ten. Most bulk selenides read about 0.7, as did Ge₂Sb₂Te₅, the best-measured film, while one laboratory's films and two Te-rich glasses mostly read high. It followed the changes among bulk Ge–Ga–Se glasses, but among like tellurides it did worse than assuming none. Other temperatures are unchecked, and many such glasses soften or crystallise below 600 K.", "numerical_tests": "In tests on about ten chalcogenide cells, another k-point moved the value at 300 K by up to 4%, and the recommended 500 eV by about 1% at most. Leaving out the Born charges' forces lowered it by 2 to 6%. VASP's force constants, with our own sum, gave 7% more in one cell. Twice the atoms moved GeSe₂'s by −1 ± 3%.", "at_300_k_w_per_m_k": 0.151, "its_standard_error_over_the_cells": 0.003, "by_cell_at_300_k_w_per_m_k": {"1": 0.164, "2": 0.143, "3": 0.155, "4": 0.152, "5": 0.146, "6": 0.148}, "thermal_diffusivity_at_300_k_mm2_per_s": 0.117, "by_temperature_w_per_m_k": {"100 K": 0.14, "150 K": 0.147, "200 K": 0.149, "250 K": 0.151, "300 K": 0.151, "400 K": 0.152, "500 K": 0.152, "600 K": 0.153}, "notes_on_the_results": {"cautions": ["Cell 3: Its response to a field was very uneven, or off by over 10% by the program's estimate, so it was run again without the field."]}}, "minimum_thermal_conductivity": {"method": "Cahill and Pohl's formula, for comparison, with the speeds of sound from Voigt's averages of VASP's r²SCAN+rVV10 elastic constants. For those a learned potential proposed how the ions follow a strain.", "known_error": "It reads high. For about 35 chalcogenides, the value at 300 K was a median 1.3 times the measured one, and 1.1 to 2.1 for eight in ten. Such cells' Young's moduli average about 14% under the measured ones, so the speeds are probably a little low.", "longitudinal_and_transverse_speeds_km_per_s": [2.46, 1.35], "at_300_k_w_per_m_k": 0.29, "at_high_temperature_w_per_m_k": 0.29}, "thermodynamics": {"method": "Our harmonic sums over the same r²SCAN+rVV10 modes of our DFT code, at constant volume.", "known_error": "They weren't checked against measurements. They leave out anharmonicity, expansion, the glass transition and the configurational entropy.", "heat_capacity_j_per_g_k": {"100 K": 0.198, "150 K": 0.229, "200 K": 0.243, "250 K": 0.25, "300 K": 0.254, "400 K": 0.258, "500 K": 0.26, "600 K": 0.262}, "vibrational_entropy_at_300_k_j_per_k_and_mole_of_atoms": 44.0, "zero_point_energy_mev_per_atom": 23.0}, "vibrations": {"method": "Our sums over the same harmonic r²SCAN+rVV10 modes and Allen–Feldman diffusivities of our DFT code, with the cells pooled. A participation ratio is 1 where all atoms share a mode's energy equally.", "known_error": "They weren't checked against measurements. In four cells of various glasses, VASP's wavenumbers agreed within about 5 cm⁻¹ (root mean square). So small a cell describes the lowest band poorly, and overstates a localised mode's participation ratio.", "columns": ["per cent of the modes", "their mean diffusivity in mm²/s", "per cent of the conductivity at 300 K", "their mean participation ratio at Γ", "per cent of the infrared intensity at Γ, by the Born charges of cells 2, 4 and 5"], "by_wavenumber_per_cm": {"0 to 20": [2.2, 0.547, 10.6, 0.36, 0.4], "20 to 40": [9.2, 0.295, 24.1, 0.43, 2.4], "40 to 60": [12.9, 0.21, 23.8, 0.46, 4.3], "60 to 80": [13.7, 0.159, 19.1, 0.47, 6.2], "80 to 100": [10.9, 0.108, 10.3, 0.41, 6.1], "100 to 120": [6.6, 0.062, 3.5, 0.26, 8.6], "120 to 140": [5.9, 0.039, 2.0, 0.2, 9.4], "140 to 160": [6.8, 0.031, 1.8, 0.17, 9.3], "160 to 180": [5.8, 0.027, 1.3, 0.14, 9.3], "180 to 200": [5.6, 0.02, 0.9, 0.12, 8.4], "200 to 220": [5.2, 0.021, 0.9, 0.11, 8.8], "220 to 240": [5.5, 0.018, 0.8, 0.09, 8.1], "240 to 260": [3.7, 0.012, 0.3, 0.08, 7.6], "260 to 280": [3.7, 0.011, 0.3, 0.07, 6.7], "280 to 300": [2.1, 0.005, 0.1, 0.05, 4.1], "300 to 320": [0.2, 0.001, 0.0, 0.03, 0.3]}}, "dielectric_response": {"method": "Perturbation theory in r²SCAN+rVV10 by our DFT code, on one shifted k-point, with the ions' part from the harmonic modes at Γ. One soft mode can dominate that part in a cell, so these are medians over cells 2, 4 and 5.", "known_error": "These weren't checked against measurements, and defect levels in a quenched cell's gap can inflate them. In 99 chalcogenide cells the electronic constant was a median 6% above that of a method in VASP, and the static one 9%. In cells 2, 4 and 5, the program warned that the k-points may be too few for this response.", "electronic_dielectric_constant": 14.1, "static_dielectric_constant": 27.3, "mean_born_charges_e": {"Ge": 2.18, "Se": -1.78, "Te": -1.26}}, "run_times": ["r²SCAN+rVV10 relaxation, perturbation theory and Allen–Feldman sums in our DFT code, 3 runs (100 atoms): 972 to 1,071 s each on 16 vCPUs (AMD EPYC).", "r²SCAN+rVV10 relaxation, perturbation theory with a field and Allen–Feldman sums in our DFT code, 4 runs (100 atoms): 1,081 to 1,229 s each on 16 vCPUs (AMD EPYC)."]}